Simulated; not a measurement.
{"formula": "CaI2", "space_group": "P-3m1", "property": "an insulator's gap by self-consistent GW, with excitons in the screening", "method": {"name": "QSGW with the vertex, starting from the crystal as relaxed in r²SCAN+rVV10", "program": "VASP 6.6.1; our DFT code", "as_run": ["QSGW with the vertex, by VASP on top of our DFT code's G₀W₀, on the structure that r²SCAN+rVV10 relaxed in our DFT code, without spin–orbit coupling or phonons. Starting from HSE06, the levels and orbitals are iterated in both G and the screening, first plainly and then with the attraction between electrons and holes in the screening."], "by_quantity": ["band gap, least direct gap: QSGW with the vertex"], "in_general": "Quasiparticle self-consistent GW, with a vertex that adds the attraction between electrons and holes to its screening, and so removes most of plain QSGW's excess. A like method missed measured gaps by 0.3 eV on average over 101 crystals (Großmann and colleagues, 2025). Spin–orbit coupling and phonons, which both narrow gaps, are left out. Our DFT code calculates the first step and VASP the further cycles. Our own scripts extrapolate the first step in plane waves and k-points, add the cycles' change, corrected for their coarse mesh, and interpolate onto denser bands.", "caveats": ["The vertex's step is from 32 k-points, with 11 filled bands and 28 empty ones. The numerical error is about ±0.29 eV, its largest part from the vertex's bands and cycles."]}, "notes": ["QSGW with the vertex, by VASP on top of our DFT code's G₀W₀, on the structure that r²SCAN+rVV10 relaxed in our DFT code, without spin–orbit coupling or phonons. Starting from HSE06, the levels and orbitals are iterated in both G and the screening, first plainly and then with the attraction between electrons and holes in the screening.", "The attraction between electrons and holes makes the electrons screen more strongly, and that is what narrows the gap.", "Spin–orbit coupling on I can narrow the gap by tenths of an eV or more where its p or d states form a band edge, above all a degenerate one."], "values": {"band_gap_by_QSGW_with_the_vertex_in_eV": 6.08, "least_direct_gap_by_QSGW_with_the_vertex_in_eV": 6.41}, "structure": {"cell": {"a": 4.468, "c": 6.973}, "sites": [["Ca", "1a", 0, 0, 0], ["I", "2d", "1/3", "2/3", 0.2541]], "relaxed_in": "r²SCAN+rVV10", "starting_structure": "a calculated one from the Materials Project"}, "notes_on_the_results": {"notes": ["Band gap by QSGW with the vertex: 6.08 eV, indirect, from Γ to M. The least direct gap is 6.41 eV, at Γ.", "Between the two edge states HSE06 gives a gap of 4.55 eV, one step of GW from it gives 6.12, QSGW gives 6.65 and QSGW with the vertex gives 6.08."], "on_the_method": {"uncertainty_of_the_calculation": {"band gap": "0.29 eV"}}}, "run_times": {"this_calculation": ["Our DFT code, G₀W₀@HSE06 quasiparticle energies with their ground state, 2 runs (3 atoms, 296 bands, 100 eV screening cutoff): 1.9 min (32 k-points) and 3.6 min (4×4×4 k-mesh) on 4 vCPUs (AMD EPYC).", "Our DFT code, G₀W₀@r²SCAN quasiparticle energies with their ground state, 4 runs (3 atoms, 2×2×2 k-mesh): from 9 s (296 bands, 100 eV screening cutoff) to 3.1 min (1,170 bands, 260 eV screening cutoff) on 4 vCPUs, summing to 4.7 min.", "Our DFT code, r²SCAN+rVV10 single point with band energies (3 atoms, 100 k-points, bands at 9 k-points): 5 s on 4 vCPUs (Intel Xeon)."]}}